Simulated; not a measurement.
{"formula": "Gd2MgCoO6", "space_group": "R-3", "property": "band gap", "method": {"name": "HSE06, without phonons or spin–orbit coupling", "program": "dft", "known_error": "In our tests on 44 magnetic insulators of 3d metals, HSE06 missed the measured gap, mostly an edge of absorption, by 0.7 eV on average, and was usually too wide."}, "notes": ["Whether the gap is direct is judged in the zone of the magnetic cell, which is twice as large as the crystal's primitive cell and folds its bands.", "Excitations within a partly filled d shell can absorb light far below this gap.", "HSE06 with spin–orbit coupling isn't set up here for magnets.", "The remaining notes are on the crystal's structure and ground state.", "r²SCAN+U can choose the wrong magnetic order, or give one to a crystal that really has none."], "values": {"band_gap_eV": 2.75, "gap_type": "direct", "least_direct_gap_eV": 2.75, "band_gap_with_spin_orbit_eV": null, "sizes_of_the_largest_moments_within_atomic_spheres_μB": {"Gd": 6.87, "Co": 0.98}}, "structure": {"cell": {"a": 5.427, "c": 12.736}, "sites": [["Gd", "6c", 0, 0, 0.2543], ["Mg", "3a", 0, 0, 0], ["Co", "3b", 0, 0, 0.5], ["O", "18f", 0.0183, 0.4289, 0.2492]], "relaxed_in": "r²SCAN+U (U = 2.3 eV on Co)", "starting_structure": "a calculated one from the Alexandria database"}, "ground_state": {"method": "r²SCAN+U", "program": "dft", "energy_above_hull_meV_per_atom": 29, "band_gap_eV": 1.8, "magnetic_order": "antiferromagnetic"}, "run_times": {"this_property": ["HSE06 single point (20 atoms, 32 k-points, spin-polarised): 29 s on 16 vCPUs (Intel Xeon)."]}}